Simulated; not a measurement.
{"formula": "Ca4Mg", "space_group": "C2/m", "property": "Bader charges", "method": {"name": "r²SCAN, with Bader's analysis of the density", "program": "our DFT code", "known_error": "In our tests on over 100 crystals, our DFT code's and VASP's mean charges of an element differed by 0.01 e in the median, and by about 0.3 e at most, in perchlorates, where our DFT code's match a calculation with all the electrons."}, "notes": ["A Bader charge is not an oxidation state: in a salt it's usually smaller, and in an alloy it also counts how the atoms share the space.", "Our own script averages the atoms' charges, and gives any maximum of the density on a bond between two like atoms of a non-metal or metalloid to those atoms.", "Electrons between the atoms, as in an electride, count as an atom's unless the density has a maximum there."], "values": {"mean_charges_e": {"Ca": 0.84, "Mg": -3.37}, "mean_basin_volumes_Å3": {"Ca": 27.0, "Mg": 85.6}}, "structure": {"cell": {"a": 13.768, "b": 4.017, "c": 9.736, "beta": 134.07}, "sites": [["Ca", "4i", 0.2277, 0, 0.8078], ["Ca", "4i", 0.4204, 0, 0.6449], ["Mg", "2a", 0, 0, 0]], "relaxed_in": "r²SCAN", "starting_structure": "a calculated one from the Alexandria database"}, "ground_state": {"method": "r²SCAN", "program": "our DFT code", "energy_above_hull_meV_per_atom": 24, "magnetic_order": "none"}, "run_times": {"this_property": ["Our DFT code, r²SCAN single point with Bader charges (5 atoms, 540 k-points): 22 s on 4 vCPUs (AMD EPYC)."]}}